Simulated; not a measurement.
{"formula": "Sc2V2O7", "space_group": "P-1", "property": "band gap and magnetic moments under pressure", "method": {"name": "r²SCAN+U (U = 1 eV on V), from cells of slightly less and more volume with the shape and atoms relaxed, at 0 K", "program": "dft", "known_error": "In our tests of r²SCAN on nine mostly stiff crystals without moments, the gap's dE/d ln V was on average 1.0 eV from the measured one and its dE/dP 7 meV per GPa, though a soft crystal's error per GPa can be many times that, and those tests say nothing of a magnet's slopes."}, "notes": ["The remaining notes are on the crystal's structure and ground state.", "The crystal's structure is within 0.1 Å of space group C2/m.", "r²SCAN+U can choose the wrong magnetic order, or give one to a crystal that really has none.", "A U can give moments to a compound with one d electron that really has none, as it does the metal SrVO₃, and VO₂, whose ions really pair.", "With a U, an order of the d orbitals can distort a crystal far more than it really does."], "caution": "Some of these results are doubtful; see the notes after them.", "values": {"gap_slope_with_pressure_meV_per_GPa": -4.3, "gap_slope_with_log_volume_eV": 0.65, "least_direct_gap_slope_with_log_volume_eV": null, "log_moment_slope_with_log_volume": 0.29, "hydrostatic_bulk_modulus_GPa": 150}, "structure": {"cell": {"a": 5.447, "b": 7.076, "c": 7.827, "alpha": 86.2, "beta": 80.23, "gamma": 70.53}, "sites": [["Sc", "2i", 0.1848, 0.3424, 0.3426], ["Sc", "2i", 0.1885, 0.8442, 0.844], ["V", "2i", 0.2446, 0.8229, 0.4329], ["V", "2i", 0.2501, 0.3244, 0.9248], ["O", "2i", 0.0671, 0.0802, 0.3502], ["O", "2i", 0.0769, 0.5773, 0.8485], ["O", "2i", 0.0999, 0.6301, 0.4247], ["O", "2i", 0.1058, 0.1284, 0.9308], ["O", "2i", 0.44, 0.2981, 0.0982], ["O", "2i", 0.446, 0.8003, 0.5975], ["O", "2i", 0.4974, 0.7522, 0.2502]], "relaxed_in": "r²SCAN+U (U = 1 eV on V)", "starting_structure": "a calculated one from the Materials Project"}, "ground_state": {"method": "r²SCAN+U", "program": "dft", "energy_above_hull_meV_per_atom": 17, "band_gap_eV": 0.72, "magnetic_order": "ferromagnetic", "kind_of_order_is_decided_in_this_method": false}, "notes_on_the_results": {"notes": ["With 2% less and more volume (steps of 0.02 in ln V), and the shape and atoms relaxed, in the same magnetic order, the pressure changes by +3.07 and −2.93 GPa, which is a bulk modulus of 150 GPa. Each 1% of volume changes a by 0.39%, b by 0.33% and c by 0.40%, and the angles too.", "The r²SCAN+U gap changes by −14 meV when squeezed and by +12 meV when stretched, so dE/d ln V is 0.65 eV and dE/dP is −4.3 meV per GPa.", "The least direct gap is given no slope, since the cell folds the bands of a smaller one.", "The integral of the spin density's size, which is 0.24 μB per atom, changes by −0.58% when squeezed and by +0.59% when stretched, so d ln m/d ln V is 0.29. The net moment doesn't change.", "A slope of under 1 eV in the volume is within the method's error, so even its sign is unsure.", "The remaining notes are on the crystal's structure and ground state.", "The crystal's relaxation began in space group C2/m with 11 atoms in the primitive cell, and didn't keep that symmetry.", "Learned potentials relaxed some other structures of this formula and put them higher, and DFT didn't calculate them, so one may still be lower."]}, "run_times": {"this_property": ["r²SCAN+U relaxation in a fixed cell, 11 runs (44 atoms, 80 k-points, spin-polarised): from 2.3 min (4 steps) to 8.0 min (5 steps) on 16 vCPUs (AMD EPYC), summing to 52 min.", "r²SCAN+U single point, 3 runs (22 atoms, 160 k-points, spin-polarised): 22 to 29 s each on 16 vCPUs (AMD EPYC), summing to 74 s.", "r²SCAN+U single point with band energies, 3 runs (22 atoms, 160 k-points, spin-polarised): from 36 s (bands at 69 k-points) to 41 s (bands at 71 k-points) on 16 vCPUs (AMD EPYC), summing to 1.9 min.", "Together these used 15 vCPU-hours."]}}